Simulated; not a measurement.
{"formula": "MnPdVSe4", "space_group": "Cm", "property": "altermagnetism and spin splitting", "method": {"name": "r²SCAN", "program": "dft", "known_error": "Its classing of a given order agreed with a second analysis for all 137 antiferromagnets in our tests, so it is as sure as the calculated order and structure."}, "notes": ["These values belong to the calculated collinear order, which may well not be the real one, and another order would have others.", "The remaining notes are on the crystal's structure and ground state.", "Without a U, r²SCAN can turn an insulating sulfide or selenide with moments into a metal, as r²SCAN did GaV₄S₈ in our tests, though most such metals had no gap in HSE06 either.", "r²SCAN can give a metal moments that are too large, or that the real one lacks, and can choose the wrong order."], "caution": "The crystal's structure or ground state is in some doubt; see the notes after the results.", "structure": {"cell": {"a": 13.267, "b": 3.758, "c": 6.376, "beta": 116.51}, "sites": [["Mn", "2a", 0, 0, 0], ["Pd", "2a", 0.2583, 0, 0.2741], ["V", "2a", 0.7353, 0, 0.7084], ["Se", "2a", 0.1218, 0, 0.4573], ["Se", "2a", 0.3612, 0, 0.0168], ["Se", "2a", 0.6327, 0, 0.971], ["Se", "2a", 0.8763, 0, 0.5475]], "relaxed_in": "r²SCAN", "starting_structure": "a calculated one from the Open Quantum Materials Database"}, "values": {"is_altermagnet": false, "largest_spin_moment_within_a_sphere_μB": 4.12}, "ground_state": {"method": "r²SCAN", "program": "dft", "energy_above_hull_meV_per_atom": 75, "magnetic_order": "antiferromagnetic", "kind_of_order_is_decided_in_this_method": false}, "notes_on_the_results": {"notes": ["In the calculated order, spins are parallel out to 3.76 Å, and opposed in all of the Mn–V pairs at 4.59 Å and in none at 4.68 Å. The real crystal's pattern can be another.", "It isn't an altermagnet, since a translation takes one spin's atoms to the other's, which makes the two spins' bands the same at every k-point. None of the orders that were searched is one.", "The remaining notes are on the crystal's structure and ground state.", "The magnetic order is undecided, since the lowest states are too close to rank with confidence."]}}